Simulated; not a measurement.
{"formula": "Mg9Si5", "space_group": "P6_3/m", "property": "core-level shift in X-ray photoemission", "of": {"line": "Si 2p", "reference": "silicon, in space group 227"}, "method": {"name": "r²SCAN without spin–orbit coupling, with a core electron taken out of one atom in a supercell of 84 atoms, and the valence electrons relaxed (ΔSCF). Our own script subtracts the reference crystal's result", "program": "VASP 6.6.1, with our DFT code and pydefect 0.10.1 for a charged supercell's images", "known_error": "In our tests on 31 lines of mostly covalent crystals with a gap and no oxygen or halogen, it missed the measured shifts by 0.3 eV on average, usually too high, and by about 0.9 in diamond, AlN and ZnS, while in ionic oxides most shifts were about 1 eV too high."}, "notes": ["The hole leaves the supercell charged. The screening part includes a correction of +0.07 eV for its periodic images, with the electrons' permittivity of 23.9 to 24.4 that our DFT code gives in r²SCAN.", "Counted from the valence band's top, as the known error's measurements of such crystals are too, a shift tells as much of that top as of the atom's charge. Counted from the Fermi level, as most spectra are, the line would lie higher by up to that top's real distance from the conduction band. The top is r²SCAN's, whose error differs between kinds of state, so a small shift between two crystals with unlike tops may be the functional's.", "The reference is counted from its valence band's top, so the shift is higher than it would be from its Fermi level, by up to its gap. The reference's hole is corrected for its periodic images, and that is subtracted with it.", "The sites of Si are numbered as the structure lists them, and a value without a site is the mean over its atoms.", "A positive shift is a higher binding energy than the reference's. The initial-state part is from the level's depth in the ground state, and the screening part is positive where the hole is screened less well than in the reference. Satellites, vibrations and surfaces are left out.", "The level's depth is from the crystal's own cell, and the screening part from two runs of the supercell with the same settings, with the hole and without. There the hole's atom is a species of its own, and the others may have softer PAW files.", "The reference was calculated at its measured structure."], "caution": "The crystal's structure or ground state is in some doubt; see the notes after the results.", "values": {"binding_energy_from_the_valence_band_top_eV": 98.27, "binding_energy_shift_eV": -0.52, "initial_state_part_eV": -0.16, "screening_part_eV": -0.35, "binding_energy_from_the_valence_band_top_by_site_eV": {"Si1": 98.2, "Si2": 98.39, "Si3": 98.2}, "binding_energy_shift_by_site_eV": {"Si1": -0.59, "Si2": -0.41, "Si3": -0.59}, "initial_state_part_by_site_eV": {"Si1": -0.28, "Si2": -0.02, "Si3": -0.25}, "screening_part_by_site_eV": {"Si1": -0.31, "Si2": -0.38, "Si3": -0.34}, "counted_from": "the valence band's top", "reference_counted_from": "the valence band's top"}, "structure": {"cell": {"a": 7.14, "c": 12.289}, "sites": [["Mg", "6h", 0.3457, 0.0719, 0.25], ["Mg", "12i", 0.0841, 0.6787, 0.0832], ["Si", "2c", "1/3", "2/3", 0.25], ["Si", "4e", 0, 0, 0.1006], ["Si", "4f", "1/3", "2/3", 0.587]], "relaxed_in": "r²SCAN", "starting_structure": "a calculated one from the Materials Project"}, "ground_state": {"method": "r²SCAN", "program": "our DFT code", "energy_above_hull_meV_per_atom": 70, "magnetic_order": "none"}, "notes_on_the_results": {"notes": ["In r²SCAN, whose gaps are usually too narrow, the hole at Si2 pulls an empty level down to the valence band, and 0.1 electrons fall into it. That makes the energy less sure than usual. If a real hole does so too, its line has satellites, and this is the energy of its best screened part.", "The remaining notes are on the crystal's structure and ground state.", "Learned potentials relaxed some other structures of this formula and put them higher, and DFT didn't calculate them, so one may still be lower.", "In r²SCAN, a gap as narrow as this crystal's is often half the real one, or less."]}, "run_times": {"this_property": ["Our DFT code, r²SCAN DFPT permittivity and Born charges with their ground state (28 atoms, 75 k-points, 9×9×9 k-mesh for the density and further k-points of its own for the field's response): 7.9 min on 16 vCPUs (AMD EPYC).", "Our DFT code, r²SCAN DFPT permittivity and Born charges with their ground state (2 atoms, 9×9×9 k-mesh, 9×9×9 k-mesh for the density and further k-points of its own for the field's response): 3 s on 4 vCPUs (AMD EPYC).", "pydefect, image-charge correction, 2 runs: 1 to 2 s each on 4 vCPUs.", "Its runs, timed or not, include those on its reference."]}}